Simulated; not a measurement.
{"formula": "CsYGeBr6", "space_group": "P312", "property": "band gap", "method": {"name": "HSE06, without phonons or spin–orbit coupling, but for the values that name the coupling", "program": "dft"}, "notes": ["HSE06's band edges were sought on its k-mesh, at points where the ground state's bands lie at or near their edges, and where its own levels pointed to a narrower gap. So a place that symmetry doesn't fix is usually taken from those bands, and is only rough.", "Coordinates of k are in the reciprocal axes of the conventional cell."], "structure": {"cell": {"a": 7.22, "c": 7.917}, "sites": [["Cs", "1a", 0, 0, 0], ["Y", "1d", "1/3", "2/3", 0.5], ["Ge", "1f", "2/3", "1/3", 0.5], ["Br", "6l", 0.0003, 0.3713, 0.296]], "relaxed_in": "r²SCAN+rVV10", "starting_structure": "a calculated one from the Alexandria database"}, "values": {"band_gap_eV": 4.44, "gap_type": "indirect, but nearly direct", "valence_top_at": "H", "conduction_bottom_at": "near k = (0.67, −0.33, 0.26)", "least_direct_gap_eV": 4.45, "least_direct_gap_at": "near k = (0.67, −0.33, 0.3)", "band_gap_with_spin_orbit_eV": 4.34}, "ground_state": {"method": "r²SCAN+rVV10", "program": "dft", "energy_above_hull_meV_per_atom": 44, "band_gap_eV": 3.85, "magnetic_order": "none"}, "notes_on_the_results": {"notes": ["At their nearest, the two edges' k-points lie 0.19 Å⁻¹ apart.", "The gap with spin–orbit coupling is HSE06's, less the 0.10 eV that the coupling takes from the gap in r²SCAN on this structure."], "on_the_method": {"known_error": "In our tests on ten ionic halides to which it gave 4 to 6 eV, HSE06 was 1.1 to 2.6 eV narrower than the measured band gap."}}, "run_times": {"this_property": ["HSE06 single point with band energies (9 atoms, 3×3×3 k-mesh, bands at 6 k-points): 22 s on 16 vCPUs (AMD EPYC).", "r²SCAN single point, 2 runs (9 atoms): 7 s (48 k-points) and 11 s (5×5×5 k-mesh) on 4 vCPUs (AMD EPYC).", "r²SCAN single point with band energies, 3 runs (9 atoms, 48 k-points): from 12 s (bands at 15 k-points) to 18 s (bands at 35 k-points) on 4 vCPUs, summing to 46 s.", "r²SCAN+SOC single point with band energies (9 atoms, 48 k-points, with a search for the band edges over many further k-points): 26 s on 16 vCPUs (AMD EPYC).", "Together these used 17 vCPU-minutes.", "Of these, the runs added for a study of the band edges with spin–orbit coupling (methods run: r²SCAN, r²SCAN+SOC) used 11 vCPU-minutes.", "A calculation may also rest on runs that weren't added for it."]}}